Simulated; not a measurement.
{"formula": "Rb4LaCe3S8", "space_group": "R-3m", "property": "magnetic ordering temperature, exchange couplings and magnons", "method": {"name": "r²SCAN+rVV10 fit to collinear orders' energies, with a classical Monte Carlo", "program": "The DFT code and UppASD 6.0.2", "known_error": "Our tests had too few crystals with such spins to give its error."}, "notes": ["These values belong to the calculated collinear order, which may well not be the real one, and another order would have others.", "The Curie–Weiss temperature is much rougher than an ordering temperature, and can have the wrong sign where couplings compete.", "With the same couplings, quantum spins S would have mean-field and Curie–Weiss temperatures (S + 1)/S times as large as these classical ones.", "The remaining notes are on the crystal's structure and ground state.", "r²SCAN leaves the 4f electron of trivalent Ce at the Fermi level, which can make an insulator a metal. A partly filled 4f shell has several states in r²SCAN, and a calculation can end in one that is up to 0.1 eV per atom above the lowest.", "r²SCAN+rVV10 can choose the wrong magnetic order, or give one to a crystal that really has none."], "caution": "Some of these results are doubtful; see the notes after them.", "structure": {"cell": {"a": 8.512, "c": 22.786}, "sites": [["Rb", "3a", 0, 0, 0], ["Rb", "9e", 0.5, 0, 0], ["La", "3b", 0, 0, 0.5], ["Ce", "9d", 0.5, 0, 0.5], ["S", "6c", 0, 0, 0.233], ["S", "18h", 0.1654, 0.8346, 0.1]], "relaxed_in": "r²SCAN+rVV10", "starting_structure": "a calculated one from the Alexandria database"}, "values": {"curie_temperature_K": null}, "ground_state": {"method": "r²SCAN+rVV10", "program": "dft", "energy_above_hull_meV_per_atom": 0, "magnetic_order": "ferromagnetic", "kind_of_order_is_decided_in_this_method": false}, "notes_on_the_results": {"notes": ["Those differ slightly, which adds to the error of any difference between the runs, and can by itself fail a check.", "The fit is too poor for any of the figures below to be given as a value. Such a misfit comes from couplings of more than two spins, from orbitals that are filled differently in different orders, or from longer couplings than could be fitted.", "The couplings are from the energies of collinear orders, with the relaxed crystal held. 11 runs were made, in cells of up to 32 atoms, of which 1 is left out, for moments that changed their sizes or directions. The k-meshes have 24 to 50 points.", "They are fitted to E = −Σ J e·e over pairs of unit vectors, so a positive J favours parallel spins. There are 5 couplings, out to 8.5 Å, which take in those of longer bonds. Of the couplings, 4 are too small to tell from none, and taken as none. The fit misses the energies by 9.2 meV per spin, where those energies span 35 meV per spin. The spins are Ce 1.0 μB, by the orders' net moments. Spin–orbit coupling is left out, and the functional describes the f moments of Ce badly, so what follows may be far from the truth.", "The chief couplings in meV, each with the first atom's number of such neighbours: Ce–Ce +4.73 (4 at 7.37 Å).", "All of one atom's couplings add up to: Ce +18.9 meV.", "In the model this order is stable against every small turn, so no spiral, canting or other order lies lower.", "In a classical Monte Carlo (UppASD) it orders at 33 K, against 73 K in mean field. In one direction its order has next to no stiffness, since its layers or chains are hardly coupled or since couplings cancel, and a lone layer or chain of such spins never quite orders. So the Monte Carlo's figure is only an estimate: the temperature at which the order spreads across the finite sample that was simulated, or across one of its layers. Whether and where the real crystal orders would depend on its anisotropy and on quantum fluctuations, which are left out. The Curie–Weiss temperature is +73 K for these classical spins.", "Magnons, by UppASD's linear spin-wave theory without anisotropy: their band is 57 meV wide, and some spins twist almost freely, at least in one direction, so no stiffness is given for the long waves.", "The remaining notes are on the crystal's structure and ground state.", "The magnetic order is undecided, since the lowest states are too close to rank with confidence.", "Beside the open 4f shell of trivalent Ce, the gap in r²SCAN+rVV10 usually opens at the 4f levels, and one of this size was typically a third of HSE06's in our tests."]}, "run_times": {"this_property": ["r²SCAN+rVV10 single point, with its SCF unconverged (16 atoms, 50 k-points, spin-polarised): 3.0 min on 16 vCPUs (Intel Xeon).", "r²SCAN+rVV10 single point, 6 runs (spin-polarised): from 87 s (16 atoms, 50 k-points) to 16 min (32 atoms, 24 k-points) on 16 vCPUs (Intel Xeon), summing to 40 min.", "r²SCAN+rVV10 single point, 5 runs (32 atoms, spin-polarised): from 36 s to 97 s (both of those: 24 k-points) on 16 vCPUs (Intel Xeon), summing to 4.8 min.", "UppASD, classical Heisenberg Monte Carlo temperature scan with the model's ground state and spin waves (3 spins and 6 couplings per cell, supercells of some thousands of spins): 35 s on 16 vCPUs (AMD EPYC).", "Together these used 13 vCPU-hours."]}}